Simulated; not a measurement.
{"formula": "Y2Cu5Al5", "space_group": "Pmmm", "property": "relaxed structure and formation energy", "method": {"name": "r²SCAN", "program": "dft", "known_error": "On alloys and other crystals with few anions or none in our tests, it missed measured formation enthalpies by 0.05 eV per atom and volumes by 1.5% on average. Its competing phases and elements may have used one too. Put on one zero, their energies agreed within 0.13 meV per atom in nine of ten, but about one magnetic run in fifty ended in another state."}, "notes": ["A learned potential took the relaxation's first steps, and DFT finished it. No distortion of lower symmetry was looked for, except any that an order of spins or orbitals brings, so the crystal may be unstable against one.", "The hull is built from a list of measured and predicted phases of these elements, in the same method. Most of those were relaxed by a learned potential and then loosely by DFT, which in a few left the potential's cell as it was.", "In our tests the cohesive energies of 22 transition metals missed by 0.4 eV per atom on average, and a compound carries its elements' errors in proportion.", "The states at the Fermi level are averaged over about 0.1 eV.", "A label such as Y1 counts that element's sites, in the structure's order.", "The formation energy is relative to hcp Y (ferromagnetic in r²SCAN, unlike the real metal; the moments lower that metal by about 40 meV per Y atom), fcc Cu and fcc Al.", "Our list of phases has no other structure of this formula, so none was compared."], "structure": {"cell": {"a": 4.069, "b": 5.271, "c": 8.977}, "sites": [["Y", "1a", 0, 0, 0], ["Y", "1g", 0, 0.5, 0.5], ["Cu", "1d", 0.5, 0, 0.5], ["Cu", "2q", 0, 0, 0.3373], ["Cu", "2r", 0, 0.5, 0.1674], ["Al", "1f", 0.5, 0.5, 0], ["Al", "4v", 0.5, 0.249, 0.2607]], "relaxed_in": "r²SCAN", "before_relaxation": {"source": "a calculated one from the Alexandria database", "space_group": "Pmmm", "cell": {"a": 4.119, "b": 5.289, "c": 9.029}, "sites": [["Y", "1a", 0, 0, 0], ["Y", "1g", 0, 0.5, 0.5], ["Cu", "1d", 0.5, 0, 0.5], ["Cu", "2q", 0, 0, 0.3342], ["Cu", "2r", 0, 0.5, 0.1667], ["Al", "1f", 0.5, 0.5, 0], ["Al", "4v", 0.5, 0.2492, 0.2612]]}}, "values": {"formation_energy_eV_per_atom": -0.481, "energy_above_hull_meV_per_atom": 0, "cohesive_energy_eV_per_atom": 4.29, "band_gap_eV": 0.0, "states_at_fermi_level_per_eV_per_atom": 0.27, "unenhanced_sommerfeld_coefficient_mJ_per_K2_per_mol_of_atoms": 0.64, "density_g_per_cm3": 5.44, "volume_Å3_per_atom": 16.04, "magnetic_order": "none", "dimensions_of_bonding": 3, "is_polar": false, "nearest_neighbours_Å": {"Cu–Cu": 2.5, "Cu–Al": 2.52, "Y–Cu": 2.99}, "neighbours": {"Y1": "6 Cu at 3.03 Å and 12 Al (4 at 3.33 and 8 at 3.37 Å)", "Y2": "10 Cu (2 at 2.99, 4 at 3.01 and 4 at 3.33 Å) and 8 Al at 3.24 Å", "Cu1": "4 Cu at 2.50 Å, 4 Al at 2.52 Å and 4 Y at 3.33 Å [icosahedron]", "Cu2": "5 Cu (2 at 2.50, 1 at 2.92 and 2 at 3.05 Å), 4 Al at 2.52 Å and 3 Y (2 at 3.01 and 1 at 3.03 Å)", "Cu3": "6 Al (2 at 2.53 and 4 at 2.57 Å), 3 Y (1 at 2.99 and 2 at 3.03 Å) and 3 Cu (1 at 3.00 and 2 at 3.05 Å)", "Al1": "4 Cu at 2.53 Å, 4 Al at 2.69 Å and 4 Y at 3.33 Å [icosahedron]", "Al2": "5 Cu (3 at 2.52 and 2 at 2.57 Å), 3 Al (1 at 2.63, 1 at 2.65 and 1 at 2.69 Å) and 4 Y (2 at 3.24 and 2 at 3.37 Å) [icosahedron]"}, "lowest_mixture_of_other_formulas": [{"formula": "YCu2Al3", "space_group": "P6/mmm", "share_of_atoms": 0.5, "formation_energy_eV_per_atom": -0.483, "structure_is_by_analogy": true}, {"formula": "YCu3Al2", "space_group": "Cmmm", "share_of_atoms": 0.5, "formation_energy_eV_per_atom": -0.445, "structure_is_by_analogy": true}], "energy_above_that_mixture_meV_per_atom": -17}, "notes_on_the_results": {"notes": ["The relaxed crystal is itself among the listed phases, one from Alexandria.", "No lower state came from starting with parallel or opposed spins.", "Its electrons could fill whole bands, but these overlap the next by at least 1.92 eV."]}, "run_times": {"relaxation_and_ground_state": ["The learned potential PET-MAD, first guess at the structure, which DFT may not use (12 atoms): 14 s on 4 vCPUs (AMD EPYC).", "r²SCAN single point, 10 runs: from 8 s (12 atoms, 48 k-points, spin-polarised) to 31 s (24 atoms, 90 k-points, spin-polarised, light settings) on 4 vCPUs, summing to 2.9 min.", "r²SCAN single point, 3 runs (24 atoms, spin-polarised, light settings): from 11 s (90 k-points) to 21 s (84 k-points) on 16 vCPUs (AMD EPYC), summing to 47 s.", "r²SCAN relaxation (12 atoms, 210 k-points, 4 steps): 12 s on 4 vCPUs (AMD EPYC 9R45).", "r²SCAN relaxation (12 atoms, 448 k-points, 4 steps): 3 s on one H100 GPU.", "r²SCAN single point with band energies (12 atoms, 252 k-points, bands at 225 k-points): 30 s on 4 vCPUs (Intel Xeon 6975P-C).", "Together these used 28 vCPU-minutes and 3 s of an H100."]}}